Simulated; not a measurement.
{"material": "amorphous Si₀.₆Ga₀.₄O₁.₈ on 4H-SiC", "family": "amorphous insulators on GaN and silicon carbide", "design": {"channel": "4H-SiC", "host": "Si", "guest": "Ga", "share": 0.4, "nitrogen": 0}, "what": "band alignment of amorphous Si₀.₆Ga₀.₄O₁.₈ on 4H-SiC(0001)", "method": "The line-up is the mean of 10 stacks in r²SCAN, and the insulator's edges are the median of 6 vibrating cells in dielectric-dependent PBE0. All were quenched with the learned potential PET-MAD. The channel's edges are HSE06's, with spin–orbit coupling. The code is our DFT code, but for the channel's lattice and spin–orbit shift and the permittivity, which are VASP's. The interfaces are abrupt, with no interlayer. A stack has a gap if r²SCAN gives it over 0.3 eV at its one k-point. The others are averaged in, and the barriers are unsound if they are the majority. The optical permittivity is from r²SCAN in VASP.", "check_against_measurements": {"summary": "Barriers for holes were compared with 18 photoemission values from three groups, mostly of simple oxides on GaN. A change of insulator within one group's values was 0.63 eV off, against 1.03 eV for predicting no change, but among the metal oxides alone it was hardly better than predicting no change. Barriers for electrons failed the same check (1.6 eV off, no better than no change), and oxynitrides, the interface's own dipole and the other properties are unchecked.", "properties": {"barrier for holes": {"bar": "missed, with an error in a change of 0.63 eV, where 0.5 was allowed and predicting no change gives 1.03", "least_change_taken_as_resolved": "0.65 eV"}}, "failed": {"barrier for electrons": "an error in a change of 1.63 eV, against a bar of 0.50 and 1.60 for predicting no change"}}, "known_limit": "Against 12 measured cases on GaN and SiC, ten of this method's conduction edges were within about 0.8 eV, as often high as low. MgO's was about 3 eV too low, and that of an oxide of Al and Ti 1.5 eV too high. So a change in the barrier for electrons between insulators was no better than predicting none.", "caveats": ["By our own rule, a cell is partly crystallised if its cations' strongest Bragg peak is over half a perfect crystal's. Glassy ones have 0.15 to 0.4 of it, and some lie between.", "The hybrid's gaps of these glasses can miss those of real films by about 2 eV either way. Silica's is 9.9 eV against a measured 8.9 (Afanas'ev and Stesmans, 2000), and MgO's barriers on GaN are 2.3 eV for holes and 0.1 for electrons, against a measured 1.2 and 2.8 (Supardan and colleagues, 2019)."], "against_photoemission": "This very pair wasn't compared. In the check's SiO₂ on 4H-SiC, the insulator's conduction edge over the channel's valence edge is 0.13 eV above one group's measured value, and the barrier for holes is 0.88 eV above one group's measured value. This design may miss by another amount.", "percent_of_stacks_with_a_gap": 90.0, "channel_gap_ev": 3.137, "values": {"electron_barrier_ev": 0.872, "hole_barrier_ev": 3.306, "insulator_gap_ev": 7.314, "density_g_cm3": 2.981, "optical_permittivity": 2.413}, "standard_errors_of_sampling": {"electron_barrier_ev": 0.167, "hole_barrier_ev": 0.118, "insulator_gap_ev": 0.146, "density_g_cm3": 0.026, "optical_permittivity": 0.016}, "partly_crystallised_but_counted_with_the_rest": {"stacks": "0 of 10", "cells_of_the_glass": "0 of 6"}, "definitions": "The barrier for holes is the channel's valence edge less the insulator's, and that for electrons is the insulator's conduction edge less the channel's. By our own rule, the glass's valence edge passes over one filled level for every 20 anions, which in oxides usually puts it 0.2 to 0.7 eV under the highest, and with nitrogen can put it further. Its conduction edge passes over up to as many empty levels that are spread over fewer than ten atoms.", "run_times": ["r²SCAN and HSE06 on the channel's crystal in our DFT code (8 atoms): 8 s on 16 vCPUs (Intel Xeon).", "melt, quench and vibrations of the glass with PET-MAD, 6 runs (112 atoms): 2,393 to 4,398 s each on 4 vCPUs (AMD EPYC).", "r²SCAN relaxation of the glass in our DFT code, 6 runs (112 atoms): 117 to 2,294 s each on 16 vCPUs (AMD EPYC, Intel Xeon).", "levels of the glass in our DFT code, once with HSE06 and twice with dielectric-dependent PBE0, 6 runs (112 atoms): 257 to 358 s each on 16 vCPUs (AMD EPYC).", "melt and quench of the insulator on the channel with PET-MAD, 10 runs (292 atoms): 528 to 5,545 s each on 16 vCPUs (AMD EPYC, Intel Xeon).", "r²SCAN relaxation of the stack in our DFT code, 10 runs (388 atoms): 215 to 471 s each on 16 vCPUs (Intel Xeon)."]}